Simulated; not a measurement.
{"property": "formation energy and charge levels of a defect in a 2D semiconductor or insulator", "host": "monolayer WSe₂ (2H)", "formula": "WSe2", "defect": "Fe on a site of Se", "symbol": "Fe_Se", "series": ["Atoms on a site of Se, in monolayer WSe₂, with what is put in changing", "Monolayers with Fe on the site of an anion, with the host changing"], "method": "Plane-wave PAW DFT in our DFT code, on a free-standing monolayer that repeats only in its plane, with no symmetry and no vibrations. r²SCAN+rVV10 made 91 rough relaxations in a cell of 48 sites at one k-point, from different sites, remade bonds, random moves and net spins, and from the lowest neutral shapes among 120 relaxations in the learned potential PET-MAD and in another. r²SCAN+rVV10 relaxed the lowest few at each charge in the main cell of 108 sites at Γ, and HSE06, which has no dispersion here, relaxed the lowest few of those, and each charge's shape at the next. r²SCAN+rVV10 also tried HSE06's lowest. rev-vdW-DF2 relaxed only r²SCAN+rVV10's lowest, or failing that HSE06's. Each of these three functionals has its own lattice, which is held. Forces were brought under 0.025 eV/Å. The charges from −2 to +2 were tried. The screened hybrid is a single point on HSE06's structure. It is r²SCAN with a share of exact exchange that follows the sheet's calculated screening, from 6% at short range to 100% at long range. Spin–orbit coupling is only in the values that name it, which are single points with any moment along the normal. Each listed charge's lowest state in the main cell was tested by our DFT code's search for lower electronic states. A charged cell is corrected to a lone defect by our own form of the dielectric-slab correction (after Komsa and others, Phys. Rev. X 4, 031044), with r²SCAN+rVV10's static polarisabilities and the far atoms' potentials.", "lab_check_and_known_error": "This kind missed its lab check for levels, sites and ionisation energies, and passed it for the type of doping. The levels were measured by tunnelling in Mo and W dichalcogenides on substrates, while these sheets are free, and are themselves uncertain by 0.1 to 0.35 eV. With spin–orbit shifts added, HSE06's one-electron levels missed 21 measured depths by 0.30 eV on average (14% of the gap, against a mark of 10%), mostly by being shallower, and ordered 87% of clearly different pairs rightly. Its charge transition levels missed 12 by 0.29 eV (15%), the screened hybrid's by 0.27 (14%), and both ordered only 55% rightly. HSE06 had the measured type of doping in 24 of 26 cases, and the site, shape or spin in 10 of 14, some of them measured on thicker crystals, and two hosts' ionisation energies missed by 3% on average. Before doubtful measurements were set aside those were 25 of 29, 10 of 15 and, for three hosts, 6%. No formation energy was checked against a measurement. In r²SCAN+rVV10, and mostly in Mo and W dichalcogenides, a cell about twice as large moved formation energies and levels by 0.02 eV on average (under 1% of the mean energy or gap), though a shallow carrier's can move by 0.2. In that functional VASP repeated 49 formation energies to 0.02 eV on average (0.7% of their mean size), and 99 levels to under 0.01 eV (0.3% of the gap). In 59 cases from across this kind, a search with three times the starts found an HSE06 state that was over 0.1 eV lower (4% of a typical gap) at 10 of 195 charges, by up to 0.85 eV, though at none in a Mo or W dichalcogenide.", "definitions": "A defect counts as named while its guests stay near their sites and no other atom leaves its own by most of a bond. Other defects of the same atoms, such as swaps, weren't searched in full. Charge transition levels are thermodynamic, between the lowest shapes and spins found at each charge, and include the weakly screened energy of charging a sheet in vacuum. Of the band gaps, only the screened hybrid's and G₀W₀'s have that energy too, so a level just beyond another method's edge (a negative depth) can be inside a free sheet's gap. The screened hybrid's depths can be a few tenths of an eV too large, as its gap is mostly wider than G₀W₀'s and lacks spin–orbit coupling. A substrate or a dielectric would narrow the gap, and make donors and acceptors shallower. A carrier spreads over the cell if its mean weight on the outer half of the atoms is over 60% of that on all. A charge that is only such a carrier isn't counted, and a method that doesn't hold a charge has no value for its levels. A defect that is positive at mid-gap acts as a donor, and one that is negative as an acceptor, while a neutral one may still be a deep trap. There two charges are given where a level lies within 0.1 eV, and a neutral defect's spread carrier counts as given up. The screening length is 2π times the in-plane polarisability. One-electron levels are Kohn–Sham eigenvalues above that method's valence band, aligned by the far atoms with no charge correction. They're among the ten bands on either side of the last filled one, less those that spread over the cell. Without spin or spin–orbit coupling each holds two electrons. HSE06's solid reservoirs have r²SCAN+rVV10's cells, which are scaled to its own minimum unless they hold layers, chains or molecules. In a limit that is rich in one of the host's elements, the monolayer sets the other's, and no further compound is considered. A method in which the monolayer is unstable against its elements has no such limits. Heights count from the bent sheet, and nearest atoms are in Å from the defect's middle, with z along the normal. Moments are Hirshfeld's. A small v is a vacancy.", "notes": ["The functionals differ over magnetic metals, and HSE06 suits them least, so formation energies from metallic Fe are less sure, though the levels don't rest on that. In HSE06, r²SCAN+rVV10 and rev-vdW-DF2 that metal has 2.9, 2.6 and 2.1 μB, and a cohesion of 3.3, 4.9 and 5.0 eV an atom.", "At the charge +2, HSE06 didn't hold a further hole at the defect.", "In HSE06 the level to the charge -2 lies well inside the conduction band, and isn't listed."], "host_values": {"lattice_constants_Å": {"HSE06": [3.287], "r²SCAN+rVV10": [3.299], "rev-vdW-DF2": [3.304]}, "bonds_in_HSE06_Å": {"W–Se": [2.52]}, "band_gap_eV": {"HSE06": 2.08, "screened hybrid": 2.58, "r²SCAN+rVV10": 1.7, "rev-vdW-DF2": 1.6, "r²SCAN+rVV10 with spin–orbit coupling": 1.41, "G₀W₀ from r²SCAN, on HSE06's structure": 2.35}, "valence_band_from_the_vacuum_eV": {"HSE06": -5.47, "screened hybrid": -5.77, "r²SCAN+rVV10": -5.34, "rev-vdW-DF2": -5.31, "r²SCAN+rVV10 with spin–orbit coupling": -5.09}, "static_screening_length_in_r²SCAN+rVV10_Å": 44.1, "formation_energy_eV_per_formula_unit": {"HSE06": -1.94, "r²SCAN+rVV10": -1.62, "rev-vdW-DF2": -1.48}}, "formation_energy_when_neutral_eV": {"from bcc Fe and solid Se (P3_121)": {"HSE06": 3.51, "r²SCAN+rVV10": 4.06, "rev-vdW-DF2": 4.1}, "on the two limits": "They are lower bounds, since a guest's own compounds with the host's elements may form first, which can raise them by several eV.", "W-rich, with Fe from bcc Fe": {"HSE06": 2.53, "r²SCAN+rVV10": 3.25, "rev-vdW-DF2": 3.36}, "Se-rich, with Fe from bcc Fe": {"HSE06": 3.51, "r²SCAN+rVV10": 4.06, "rev-vdW-DF2": 4.1}}, "charge_with_the_Fermi_level_at_mid_gap": {"HSE06": "0", "screened hybrid": "0", "r²SCAN+rVV10": "0", "rev-vdW-DF2": "0"}, "charges_stable_within_the_gap": {"HSE06": [1, 0, -1], "screened hybrid": [1, 0, -1]}, "charge_transition_levels": [{"transition": "(+1/0)", "from_the_vacuum_eV": {"HSE06": -4.8, "screened hybrid": -4.81, "r²SCAN+rVV10": -4.8, "rev-vdW-DF2": -4.78, "r²SCAN+rVV10 with spin–orbit coupling": -4.79}, "above_the_valence_band_eV": {"HSE06": 0.68, "screened hybrid": 0.96, "r²SCAN+rVV10": 0.54, "rev-vdW-DF2": 0.53, "r²SCAN+rVV10 with spin–orbit coupling": 0.3}, "below_the_conduction_band_eV": {"HSE06": 1.4, "screened hybrid": 1.62, "r²SCAN+rVV10": 1.16, "rev-vdW-DF2": 1.07, "r²SCAN+rVV10 with spin–orbit coupling": 1.11}}, {"transition": "(0/-1)", "from_the_vacuum_eV": {"HSE06": -3.81, "screened hybrid": -3.81, "r²SCAN+rVV10": -3.81, "rev-vdW-DF2": -3.79, "r²SCAN+rVV10 with spin–orbit coupling": -3.79}, "above_the_valence_band_eV": {"HSE06": 1.66, "screened hybrid": 1.96, "r²SCAN+rVV10": 1.54, "rev-vdW-DF2": 1.52, "r²SCAN+rVV10 with spin–orbit coupling": 1.3}, "below_the_conduction_band_eV": {"HSE06": 0.41, "screened hybrid": 0.62, "r²SCAN+rVV10": 0.16, "rev-vdW-DF2": 0.08, "r²SCAN+rVV10 with spin–orbit coupling": 0.11}}], "agreement_of_the_methods": "HSE06, r²SCAN+rVV10 and rev-vdW-DF2 agree on the sign of the formation energy from the elements, and span 0.59 eV, or 14% of the largest. HSE06, screened hybrid, r²SCAN+rVV10 and rev-vdW-DF2 agree on its charge at mid-gap. From the vacuum, the 4 functionals' (+1/0) levels span 0.03 eV, or 1% of HSE06's gap. From the vacuum, the 4 functionals' (0/-1) levels span 0.02 eV, or 1% of HSE06's gap.", "states": [{"charge": 1, "method": "HSE06", "net_spin_μB": 3, "structure": "One Fe lies 0.15 Å outwards from a site of Se, with 3 W at 2.62 Å.", "largest_moments_μB": ["Fe 3.21", "W -0.09", "W -0.09", "W -0.09"], "Bader_charges_e": ["Fe +0.41"], "one_electron_levels_in_the_gap_eV": {"HSE06": ["1.30 (×2): up, empty, 60% on W, 27% on Se, 13% on Fe", "2.06: up, empty, 38% on W, 34% on Fe, 29% on Se", "1.51 (×2): down, empty, 50% on W, 26% on Fe, 24% on Se"], "r²SCAN+rVV10 with spin–orbit coupling": ["0.66: empty", "0.76 (×3): empty", "1.04: empty", "1.15 (×2): empty"]}, "charge_correction_eV": 0.78, "nearest_atoms": ["Fe 0.00 0.00 1.74", "W -1.60 0.92 -0.12", "W -0.01 -1.84 -0.12", "W 1.58 0.92 -0.12", "Se 3.19 -0.01 1.61", "Se 1.60 -2.77 1.61", "Se -1.61 2.78 1.61", "Se 1.58 2.78 1.61", "Se -3.21 -0.01 1.61", "Se -1.62 -2.77 1.61", "Se -0.01 0.00 -1.83"]}, {"charge": 0, "method": "HSE06", "net_spin_μB": 4, "structure": "One Fe lies 0.10 Å outwards and 0.13 Å sideways from a site of Se, with 3 W at 2.60 (×2) and 2.62 Å.", "largest_moments_μB": ["Fe 3.35", "W 0.23", "W 0.22", "W -0.10"], "Bader_charges_e": ["Fe +0.40"], "one_electron_levels_in_the_gap_eV": {"HSE06": ["0.73: up, filled, 60% on W, 27% on Se, 13% on Fe", "1.62: up, empty, 61% on W, 26% on Se, 13% on Fe", "1.85: down, empty, 49% on W, 27% on Se, 25% on Fe", "1.91: down, empty, 57% on W, 23% on Se, 19% on Fe"], "r²SCAN+rVV10 with spin–orbit coupling": ["0.58: filled", "1.04: empty", "1.09: empty", "1.22: empty"]}, "nearest_atoms": ["Fe 0.00 0.00 1.70", "W 1.67 0.96 -0.09", "W 0.18 -1.83 -0.14", "W -1.50 1.07 -0.14", "Se -1.46 -2.71 1.60", "Se -3.08 0.08 1.60", "Se 1.68 2.84 1.61", "Se 3.31 0.03 1.61", "Se -1.50 2.89 1.61", "Se 1.75 -2.74 1.61", "Se 0.10 0.05 -1.80"], "next_states_found": [{"higher_by_eV": {"HSE06": 0.06}, "net_spin_μB": 2, "structure": "One Fe lies 0.15 Å outwards from a site of Se, with 3 W at 2.60 and 2.65 (×2) Å. Its moments are opposed (a broken-symmetry state), so this isn't a true gap between multiplets."}]}, {"charge": -1, "method": "HSE06", "net_spin_μB": 5, "structure": "One Fe lies 0.05 Å outwards from a site of Se, with 3 W at 2.60 Å.", "largest_moments_μB": ["Fe 3.53", "W 0.35", "W 0.35", "W 0.35"], "Bader_charges_e": ["Fe +0.39"], "one_electron_levels_in_the_gap_eV": {"HSE06": ["1.01 (×2): up, filled, 60% on W, 26% on Se, 14% on Fe"], "r²SCAN+rVV10 with spin–orbit coupling": ["0.83: filled", "0.93: filled"]}, "charge_correction_eV": 0.71, "nearest_atoms": ["Fe 0.00 0.00 1.65", "W 1.65 0.96 -0.12", "W -0.01 -1.91 -0.11", "W -1.66 0.96 -0.11", "Se 3.22 0.00 1.61", "Se 1.61 -2.79 1.61", "Se 1.60 2.80 1.61", "Se -1.61 2.80 1.61", "Se -3.23 -0.01 1.61", "Se -1.62 -2.79 1.61", "Se 0.00 0.00 -1.75"], "next_states_found": [{"higher_by_eV": {"HSE06": 0.2}, "net_spin_μB": 3, "structure": "One Fe lies 0.09 Å outwards and 0.05 Å sideways from a site of Se, with 3 W at 2.58 (×2) and 2.65 Å."}]}], "lowest_neutral_shapes_of_the_search": [{"method": "r²SCAN+rVV10, roughly, in the small cell", "above_the_lowest_eV": 0.0, "net_spin_μB": 4, "structure": "One Fe lies 0.15 Å sideways from a site of Se, with 3 W at 2.55 (×2) and 2.59 Å."}, {"method": "r²SCAN+rVV10, roughly, in the small cell", "above_the_lowest_eV": 1.12, "net_spin_μB": 0, "structure": "One Fe lies 0.45 Å inwards and 0.91 Å sideways from a site of Se, with 4 W at 2.23 (×2), 2.88 and 3.09 Å and 2 Se at 2.54 Å."}], "run_times": ["r²SCAN+rVV10 single point in our DFT code (48 atoms): 18 s on 4 vCPUs (AMD EPYC).", "r²SCAN+rVV10 rough relaxations of the search, up to eight in turn, in our DFT code, 20 runs (48 atoms): 67 to 3,726 s each on 4 vCPUs (AMD EPYC, Intel Xeon).", "relaxations with a learned potential, and not DFT (48 atoms): 10 s on one shared H100.", "relaxations with the learned potential PET-MAD, and not DFT (48 atoms): 55 s on 16 vCPUs (Intel Xeon).", "r²SCAN+rVV10 single point in our DFT code, 6 runs (108 atoms): 47 to 326 s each on 16 vCPUs (AMD EPYC, AMD EPYC 9755, Intel Xeon).", "r²SCAN+rVV10 relaxation in our DFT code, 12 runs (108 atoms): 127 to 630 s each on 16 vCPUs (AMD EPYC, Intel Xeon, Intel Xeon 6975P-C, Intel Xeon Platinum 8488C).", "HSE06 single point in our DFT code (108 atoms): 14 s on one H200.", "HSE06 relaxation in our DFT code, 5 runs (108 atoms): 17 to 46 s each on one H200.", "HSE06 relaxation in our DFT code, 2 runs (108 atoms): 495 to 2,040 s each on 16 vCPUs (AMD EPYC, Intel Xeon).", "HSE06 relaxation in our DFT code (108 atoms): 46 s on one H100.", "HSE06 search for a lower electronic state in our DFT code, 3 runs (108 atoms): 1,555 to 2,301 s each on 16 vCPUs (AMD EPYC, Intel Xeon, Intel Xeon 6975P-C).", "r²SCAN+rVV10 search for a lower electronic state in our DFT code, 4 runs (108 atoms): 605 to 1,252 s each on 16 vCPUs (Intel Xeon).", "screened hybrid single point in our DFT code (108 atoms): 36 s on one H200.", "screened hybrid single point with a search for a lower electronic state in our DFT code, 3 runs (108 atoms): 3,459 to 10,651 s each on 32 vCPUs (Intel Xeon).", "rev-vdW-DF2 single point in our DFT code (108 atoms): 27 s on 16 vCPUs (AMD EPYC).", "rev-vdW-DF2 relaxation with a search for a lower electronic state in our DFT code, 4 runs (108 atoms): 237 to 432 s each on 16 vCPUs (AMD EPYC, AMD EPYC 9755, Intel Xeon, Intel Xeon 6975P-C).", "r²SCAN+rVV10 spin–orbit single point in our DFT code (108 atoms): 15 s on one H200.", "r²SCAN+rVV10 spin–orbit single point with a search for a lower electronic state in our DFT code, 3 runs (108 atoms): 870 to 2,234 s each on 32 vCPUs (AMD EPYC, Intel Xeon).", "screened hybrid single point with a search for a lower electronic state in our DFT code, in which at least one calculation stopped for want of memory (108 atoms): 2,129 s on 16 vCPUs (AMD EPYC 9755).", "screened hybrid single point with a search for a lower electronic state in our DFT code (108 atoms): 3,400 s on 60 vCPUs (Intel Xeon).", "HSE06 search for a lower electronic state in our DFT code, in which at least one calculation stopped for want of memory (108 atoms): 2,342 s on 16 vCPUs (AMD EPYC 9R45).", "HSE06 search for a lower electronic state in our DFT code (108 atoms): 2,725 s on 60 vCPUs (Intel Xeon).", "r²SCAN+rVV10 spin–orbit single point with a search for a lower electronic state in our DFT code, in which at least one calculation stopped for want of memory (108 atoms): 1,745 s on 32 vCPUs (Intel Xeon).", "r²SCAN+rVV10 spin–orbit single point with a search for a lower electronic state in our DFT code (108 atoms): 5,252 s on 60 vCPUs (Intel Xeon)."]}